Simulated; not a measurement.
{"formula": "C14H16N4S2Si", "space_group": "P-1", "property": "Bader charges", "method": {"name": "r²SCAN+rVV10, with Bader's analysis of the density", "program": "our DFT code", "known_error": "In our tests on over 100 crystals, our DFT code's and VASP's mean charges of an element differed by 0.01 e in the median, and by about 0.3 e at most, in perchlorates, where our DFT code's match a calculation with all the electrons."}, "notes": ["Sites are numbered by element in the order of the structure's list, and are given only where an element's atoms differ by 0.05 e or more.", "A Bader charge is not an oxidation state: in a salt it's usually smaller, and in an alloy it also counts how the atoms share the space.", "Our own script averages the atoms' charges, and gives any maximum of the density on a bond between two like atoms of a non-metal or metalloid to those atoms.", "The remaining notes are on the crystal's structure and ground state.", "In a crystal of molecules, the gap in r²SCAN+rVV10 was typically 35 to 45% narrower than by G₀W₀ in our tests."], "values": {"mean_charges_e": {"N": -1.46, "H": 0.03, "Si": 3.01, "C": 0.17, "S": -0.07}, "charges_of_unlike_sites_e": {"N1": -1.31, "N2": -1.58, "N3": -1.62, "N4": -1.32, "H1": 0.15, "H2": 0.11, "H3": 0.06, "H4": 0.15, "H5": 0.1, "H6": 0.03, "H7": 0.05, "H8": 0.12, "H9": 0.06, "H10": 0.05, "H11": 0.04, "H12": 0.08, "H13": 0.07, "H14": 0.09, "H15": 0.05, "H16": -0.69, "C1": 0.37, "C2": 0.38, "C3": 0.62, "C4": 0.36, "C5": 0.32, "C6": 0.38, "C7": -0.06, "C8": -0.04, "C9": -0.75, "C10": -0.04, "C11": -0.04, "C12": 0.68, "C13": -0.04, "C14": 0.33, "S1": -0.04, "S2": -0.1}, "mean_basin_volumes_Å3": {"N": 12.2, "H": 6.8, "Si": 4.2, "C": 10.5, "S": 32.2}}, "structure": {"cell": {"a": 7.108, "b": 8.414, "c": 13.455, "alpha": 105.52, "beta": 95.19, "gamma": 97.14}, "sites": [["N", "2i", 0.0543, 0.457, 0.2491], ["N", "2i", 0.1389, 0.3789, 0.7904], ["N", "2i", 0.3082, 0.1065, 0.6857], ["N", "2i", 0.3865, 0.8902, 0.5761], ["H", "2i", 0.0037, 0.0562, 0.6323], ["H", "2i", 0.0349, 0.3672, 0.9349], ["H", "2i", 0.1121, 0.2261, 0.2674], ["H", "2i", 0.1038, 0.7817, 0.4962], ["H", "2i", 0.1172, 0.3891, 0.3836], ["H", "2i", 0.117, 0.0573, 0.8768], ["H", "2i", 0.1512, -0.0186, 0.0423], ["H", "2i", 0.205, 0.4246, 0.1157], ["H", "2i", 0.3078, 0.3926, 0.3053], ["H", "2i", 0.3165, 0.6892, 0.8608], ["H", "2i", 0.3476, 0.6118, 0.0256], ["H", "2i", 0.3568, 0.1677, 0.4749], ["H", "2i", 0.4336, 0.7245, 0.4394], ["H", "2i", 0.4296, 0.1098, 0.1737], ["H", "2i", 0.4983, 0.6663, 0.5543], ["H", "2i", 0.5072, 0.4128, 0.7793], ["Si", "2i", 0.3531, 0.2892, 0.7912], ["C", "2i", 0.0252, 0.4187, 0.8699], ["C", "2i", 0.0932, 0.48, 0.1547], ["C", "2i", 0.0907, 0.4596, 0.7172], ["C", "2i", 0.1417, 0.0175, 0.623], ["C", "2i", 0.1541, 0.3598, 0.3045], ["C", "2i", 0.1907, 0.8831, 0.5557], ["C", "2i", 0.2399, 0.1165, 0.935], ["C", "2i", 0.2578, 0.0739, 0.028], ["C", "2i", 0.3799, 0.2324, 0.9148], ["C", "2i", 0.4162, 0.1459, 0.1021], ["C", "2i", 0.4422, 0.7412, 0.9176], ["C", "2i", 0.4592, 0.0263, 0.6564], ["C", "2i", 0.4602, 0.6983, 0.0104], ["C", "2i", 0.4973, 0.7706, 0.5204], ["S", "2i", 0.2014, 0.4609, 0.6126], ["S", "2i", 0.3135, 0.9045, 0.2864]], "relaxed_in": "r²SCAN+rVV10", "starting_structure": "a measured one from the Crystallography Open Database"}, "ground_state": {"method": "r²SCAN+rVV10", "program": "our DFT code", "energy_above_hull_meV_per_atom": 235, "magnetic_order": "none"}, "notes_on_the_results": {"notes": ["The remaining notes are on the crystal's structure and ground state.", "Its volume ends 6% smaller than in the measured structure from which it began. The calculation leaves out thermal and zero-point expansion."]}, "run_times": {"this_property": ["Our DFT code, r²SCAN+rVV10 single point with Bader charges (74 atoms, 64 k-points): 35 s on 16 vCPUs (AMD EPYC)."]}}